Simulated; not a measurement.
{"material": "amorphous Al₀.₈Ba₀.₂O₁.₄ on 4H-SiC", "family": "amorphous insulators on GaN and silicon carbide", "design": {"channel": "4H-SiC", "host": "Al", "guest": "Ba", "share": 0.2, "nitrogen": 0}, "what": "one cell of amorphous Al₀.₈Ba₀.₂O₁.₄", "formula": "Al40Ba10O70", "method": "Quenched from the melt with the learned potential PET-MAD, which also gave the vibrations, and relaxed with its cell in r²SCAN (our DFT code). The gap with vibrations is from one snapshot, so its difference from the gap at rest is noisy. A gap is at Γ. It passes over one filled level for every 20 anions, and up to as many empty ones that are spread over fewer than ten atoms. Our DFT code is version 0.2.0, and VASP is version 6.6.1, in our patched build r10. PET-MAD gives forces in two ways, as the gradient of its energy and by a quicker direct prediction, which needn't agree with it. This cell was quenched with the gradient, and the glasses in the method's own check against measurements with the direct forces. The optical permittivity is from r²SCAN in VASP.", "check_against_measurements": {"summary": "Barriers for holes were compared with 18 photoemission values from three groups, mostly of simple oxides on GaN. A change of insulator within one group's values was 0.63 eV off, against 1.03 eV for predicting no change, but among the metal oxides alone it was hardly better than predicting no change. Barriers for electrons failed the same check (1.6 eV off, no better than no change), and oxynitrides, the interface's own dipole and the other properties are unchecked.", "properties": {"barrier for holes": {"bar": "missed, with an error in a change of 0.63 eV, where 0.5 was allowed and predicting no change gives 1.03", "least_change_taken_as_resolved": "0.65 eV"}}, "failed": {"barrier for electrons": "an error in a change of 1.63 eV, against a bar of 0.50 and 1.60 for predicting no change"}}, "known_limit": "Against 12 measured cases on GaN and SiC, ten of this method's conduction edges were within about 0.8 eV, as often high as low. MgO's was about 3 eV too low, and that of an oxide of Al and Ti 1.5 eV too high. So a change in the barrier for electrons between insulators was no better than predicting none.", "caveats": ["By our own rule, a cell is partly crystallised if its cations' strongest Bragg peak is over half a perfect crystal's. Glassy ones have 0.15 to 0.4 of it, and some lie between.", "The hybrid's gaps of these glasses can miss those of real films by about 2 eV either way. Silica's is 9.9 eV against a measured 8.9 (Afanas'ev and Stesmans, 2000), and MgO's barriers on GaN are 2.3 eV for holes and 0.1 for electrons, against a measured 1.2 and 2.8 (Supardan and colleagues, 2019)."], "quench_ps": 13.8, "partly_crystallised": false, "density_g_cm3": 3.403, "optical_permittivity_zz": 2.653, "gap_ev": {"r2scan": 4.43, "hse06": 5.454, "dielectric_dependent_pbe0": 7.397, "dielectric_dependent_pbe0_with_vibrations": 6.893}, "cations": {"Al": {"anions_around": 4.15, "median_bond_angstrom": 1.773}, "Ba": {"anions_around": 5.6, "median_bond_angstrom": 2.741}}, "largest_force_left_ev_angstrom": 0.046, "structure_from_learned_potential": {"lattice_angstrom": [[12.054, 0.0, 0.0], [0.0, 12.054, 0.0], [0.0, 0.0, 12.054]], "sites_fractional": [["O", 0.3802, 0.352, 0.7011], ["Al", 0.6961, 0.8385, 0.378], ["O", 0.1697, 0.6247, 0.8753], ["O", 0.863, 0.65, 0.1339], ["Al", 0.5231, 0.6793, 0.9583], ["O", 0.4377, 0.4764, 0.2673], ["Al", 0.4412, 0.3417, 0.2035], ["Ba", 0.6224, 0.7494, 0.6569], ["O", 0.5118, 0.6, 0.088], ["Al", 0.2895, 0.9676, 0.986], ["O", 0.0017, 0.2239, 0.4665], ["O", 0.3335, 0.7942, 0.4958], ["O", 0.5963, 0.5966, 0.8622], ["Ba", 0.3228, 0.5011, 0.4685], ["O", 0.248, 0.7889, 0.7344], ["O", 0.867, 0.6034, 0.9081], ["O", 0.1001, 0.2549, 0.1508], ["O", 0.1869, 0.388, 0.8369], ["Al", 0.4147, 0.6047, 0.2047], ["Al", 0.7873, 0.0695, 0.7125], ["O", 0.2455, 0.0933, 0.4107], ["O", 0.6552, 0.0179, 0.6664], ["O", 0.5676, 0.0183, 0.8851], ["O", 0.3912, 0.677, 0.9051], ["O", 0.9425, 0.4198, 0.055], ["Al", 0.9291, 0.3499, 0.4322], ["Al", 0.4617, 0.7379, 0.4374], ["Ba", 0.0731, 0.9327, 0.8112], ["Al", 0.0384, 0.9247, 0.3122], ["Al", 0.1819, 0.0009, 0.4998], ["O", 0.807, 0.3367, 0.5108], ["Al", 0.2216, 0.7594, 0.1056], ["O", 0.6781, 0.5621, 0.2377], ["Al", 0.6979, 0.3123, 0.7588], ["Al", 0.9685, 0.7547, 0.1386], ["O", 0.1991, 0.189, 0.7147], ["O", 0.0257, 0.3099, 0.6717], ["Al", 0.2467, 0.7735, 0.3614], ["O", 0.7803, 0.1975, 0.7866], ["Al", 0.1371, 0.519, 0.7915], ["O", 0.3282, 0.3419, 0.1083], ["O", 0.4383, 0.1239, 0.7095], ["O", 0.6128, 0.2856, 0.6418], ["Al", 0.3332, 0.8519, 0.6376], ["O", 0.7701, 0.4453, 0.776], ["Al", 0.5242, 0.22, 0.3962], ["O", 0.462, 0.8901, 0.6941], ["Al", 0.0956, 0.2123, 0.5909], ["O", 0.4087, 0.9141, 0.0409], ["Al", 0.544, 0.9315, 0.0008], ["Al", 0.2161, 0.3377, 0.1964], ["O", 0.2082, 0.297, 0.5429], ["O", 0.8211, 0.6735, 0.6858], ["O", 0.5989, 0.8011, 0.9695], ["O", 0.8725, 0.9745, 0.7763], ["Al", 0.1165, 0.1129, 0.111], ["Al", 0.0397, 0.4445, 0.6176], ["O", 0.4182, 0.2347, 0.4987], ["O", 0.5088, 0.6302, 0.5197], ["O", 0.2399, 0.8379, 0.2262], ["O", 0.8181, 0.0982, 0.5636], ["O", 0.9705, 0.8051, 0.2716], ["Al", 0.7123, 0.9656, 0.1982], ["Ba", 0.6863, 0.5193, 0.4483], ["O", 0.3932, 0.6986, 0.3156], ["O", 0.2657, 0.9829, 0.6192], ["O", 0.0435, 0.0156, 0.1961], ["Ba", 0.7948, 0.8092, 0.8945], ["Ba", 0.4036, 0.9935, 0.2436], ["O", 0.6199, 0.1343, 0.4705], ["Al", 0.6887, 0.2611, 0.5128], ["Al", 0.9444, 0.9953, 0.0836], ["Al", 0.2656, 0.7298, 0.8647], ["O", 0.247, 0.0633, 0.0863], ["O", 0.5532, 0.84, 0.4052], ["O", 0.7106, 0.8188, 0.2137], ["O", 0.0932, 0.6842, 0.1246], ["Ba", 0.9315, 0.756, 0.5013], ["O", 0.7201, 0.4871, 0.0262], ["O", 0.219, 0.8295, 0.9756], ["Al", 0.863, 0.5653, 0.7685], ["Al", 0.8595, 0.5369, 0.0357], ["O", 0.9518, 0.8573, 0.0359], ["Al", 0.2821, 0.2294, 0.4362], ["Al", 0.4653, 0.2529, 0.6406], ["O", 0.146, 0.8835, 0.4161], ["O", 0.5939, 0.0023, 0.1205], ["O", 0.0224, 0.088, 0.9977], ["Ba", 0.384, 0.4413, 0.9231], ["O", 0.6051, 0.3352, 0.4163], ["O", 0.7432, 0.873, 0.5174], ["O", 0.9163, 0.3613, 0.29], ["O", 0.9972, 0.5179, 0.7396], ["O", 0.7711, 0.7058, 0.3782], ["O", 0.1242, 0.4545, 0.2054], ["O", 0.0681, 0.0635, 0.5773], ["O", 0.4676, 0.209, 0.2667], ["Al", 0.1604, 0.5929, 0.2194], ["Al", 0.0005, 0.3718, 0.1785], ["Al", 0.946, 0.0913, 0.4921], ["Al", 0.2965, 0.0822, 0.7287], ["O", 0.2748, 0.3201, 0.3257], ["O", 0.8107, 0.0326, 0.1148], ["O", 0.5586, 0.3618, 0.117], ["O", 0.6079, 0.3489, 0.8691], ["O", 0.9869, 0.472, 0.4904], ["O", 0.1783, 0.6429, 0.3543], ["O", 0.2726, 0.0166, 0.8526], ["Al", 0.5314, 0.0097, 0.7436], ["Al", 0.6727, 0.4799, 0.887], ["O", 0.9474, 0.9812, 0.4067], ["O", 0.7104, 0.9869, 0.3436], ["Al", 0.2344, 0.3385, 0.6987], ["Al", 0.6136, 0.4943, 0.1304], ["Al", 0.7571, 0.6823, 0.2343], ["Al", 0.7043, 0.0145, 0.5011], ["Ba", 0.9949, 0.2772, 0.8793], ["Ba", 0.6547, 0.1879, 0.0204], ["O", 0.2854, 0.6254, 0.1386], ["O", 0.1822, 0.482, 0.651]]}, "structure_after_r2scan": {"lattice_angstrom": [[12.41, 0.166, 0.08], [0.166, 12.043, 0.013], [0.08, 0.013, 11.665]], "sites_fractional": [["O", 0.3741, 0.3585, 0.692], ["Al", 0.6939, 0.8377, 0.3811], ["O", 0.1797, 0.6266, 0.8714], ["O", 0.8666, 0.6439, 0.1409], ["Al", 0.5226, 0.6822, 0.954], ["O", 0.4254, 0.4771, 0.266], ["Al", 0.4331, 0.3426, 0.1988], ["Ba", 0.6165, 0.7461, 0.6709], ["O", 0.5121, 0.6048, 0.0881], ["Al", 0.2903, 0.9656, 0.9906], ["O", 0.9981, 0.2213, 0.4681], ["O", 0.3404, 0.8023, 0.4921], ["O", 0.5976, 0.5952, 0.8598], ["Ba", 0.3371, 0.5004, 0.475], ["O", 0.2523, 0.7943, 0.7283], ["O", 0.8598, 0.6048, 0.9086], ["O", 0.1016, 0.2522, 0.146], ["O", 0.1857, 0.3916, 0.838], ["Al", 0.4101, 0.6057, 0.2007], ["Al", 0.7853, 0.0671, 0.7171], ["O", 0.2437, 0.094, 0.4072], ["O", 0.6549, 0.0268, 0.6674], ["O", 0.5653, 0.027, 0.8863], ["O", 0.3962, 0.6809, 0.8958], ["O", 0.9459, 0.42, 0.0514], ["Al", 0.9223, 0.3459, 0.4337], ["Al", 0.4654, 0.7416, 0.4326], ["Ba", 0.076, 0.9383, 0.8121], ["Al", 0.0416, 0.9167, 0.3199], ["Al", 0.1834, 0.0022, 0.5009], ["O", 0.7996, 0.3306, 0.5083], ["Al", 0.2156, 0.7557, 0.1055], ["O", 0.6748, 0.5628, 0.243], ["Al", 0.6984, 0.3101, 0.7587], ["Al", 0.9699, 0.7465, 0.1458], ["O", 0.2004, 0.1939, 0.7156], ["O", 0.0287, 0.3144, 0.6711], ["Al", 0.2505, 0.7715, 0.3636], ["O", 0.7786, 0.1951, 0.792], ["Al", 0.1346, 0.5223, 0.7921], ["O", 0.3276, 0.3404, 0.0954], ["O", 0.4355, 0.1304, 0.7115], ["O", 0.6078, 0.2868, 0.6432], ["Al", 0.3393, 0.8605, 0.636], ["O", 0.7717, 0.4409, 0.776], ["Al", 0.5264, 0.2234, 0.389], ["O", 0.4637, 0.8992, 0.6917], ["Al", 0.0974, 0.2146, 0.5881], ["O", 0.4111, 0.9177, 0.0419], ["Al", 0.5425, 0.9343, 0.9993], ["Al", 0.2172, 0.3318, 0.1856], ["O", 0.2059, 0.2975, 0.5352], ["O", 0.8112, 0.6624, 0.6765], ["O", 0.5948, 0.8038, 0.9569], ["O", 0.8713, 0.9683, 0.7775], ["Al", 0.1136, 0.1062, 0.1154], ["Al", 0.0379, 0.4489, 0.6147], ["O", 0.4187, 0.2328, 0.4935], ["O", 0.5105, 0.6348, 0.5209], ["O", 0.2359, 0.8362, 0.2258], ["O", 0.8197, 0.093, 0.5658], ["O", 0.9756, 0.7979, 0.2822], ["Al", 0.7144, 0.9616, 0.1949], ["Ba", 0.6909, 0.5234, 0.4626], ["O", 0.3944, 0.7032, 0.311], ["O", 0.2711, 0.9908, 0.618], ["O", 0.0393, 0.0123, 0.2029], ["Ba", 0.7962, 0.8141, 0.9065], ["Ba", 0.4045, 0.989, 0.2508], ["O", 0.6241, 0.1379, 0.463], ["Al", 0.6813, 0.2647, 0.5086], ["Al", 0.9451, 0.9912, 0.0868], ["Al", 0.2706, 0.7315, 0.8599], ["O", 0.2428, 0.0585, 0.0949], ["O", 0.5531, 0.841, 0.3929], ["O", 0.7161, 0.815, 0.2066], ["O", 0.0943, 0.6786, 0.1276], ["Ba", 0.9207, 0.7601, 0.5114], ["O", 0.7215, 0.4847, 0.0306], ["O", 0.2233, 0.8296, 0.9748], ["Al", 0.8596, 0.5608, 0.7666], ["Al", 0.8568, 0.5336, 0.0377], ["O", 0.9564, 0.8516, 0.0411], ["Al", 0.2856, 0.2274, 0.4315], ["Al", 0.4637, 0.2569, 0.6391], ["O", 0.1496, 0.8816, 0.4228], ["O", 0.5957, 0.9982, 0.1222], ["O", 0.0242, 0.0806, 0.998], ["Ba", 0.3834, 0.4488, 0.9156], ["O", 0.597, 0.3426, 0.4149], ["O", 0.7322, 0.8719, 0.5252], ["O", 0.9162, 0.3559, 0.2865], ["O", 0.9968, 0.5234, 0.7426], ["O", 0.768, 0.7052, 0.3829], ["O", 0.1261, 0.4497, 0.2046], ["O", 0.0716, 0.0655, 0.5838], ["O", 0.4755, 0.2079, 0.2552], ["Al", 0.1655, 0.5864, 0.2217], ["Al", 0.0052, 0.3716, 0.1776], ["Al", 0.9479, 0.0888, 0.4996], ["Al", 0.298, 0.088, 0.7304], ["O", 0.2851, 0.3127, 0.3129], ["O", 0.8113, 0.0263, 0.1092], ["O", 0.5508, 0.3703, 0.114], ["O", 0.6091, 0.3512, 0.8702], ["O", 0.9714, 0.4705, 0.4907], ["O", 0.1906, 0.638, 0.3585], ["O", 0.2722, 0.0193, 0.8554], ["Al", 0.5311, 0.0172, 0.7418], ["Al", 0.6733, 0.4785, 0.8882], ["O", 0.9522, 0.9732, 0.4193], ["O", 0.7177, 0.9826, 0.3442], ["Al", 0.2313, 0.3418, 0.6957], ["Al", 0.6112, 0.4965, 0.1335], ["Al", 0.7555, 0.678, 0.2362], ["Al", 0.7065, 0.0167, 0.5035], ["Ba", 0.0014, 0.2765, 0.8827], ["Ba", 0.6488, 0.191, 0.0288], ["O", 0.2841, 0.6225, 0.1332], ["O", 0.1757, 0.4847, 0.6449]]}, "run_times": ["r²SCAN and HSE06 on the channel's crystal in our DFT code (8 atoms): 8 s on 16 vCPUs (Intel Xeon).", "melt and quench of the insulator on the channel with PET-MAD, 10 runs (288 atoms): 716 to 3,386 s each on 16 vCPUs (AMD EPYC, Intel Xeon).", "r²SCAN relaxation of the stack in our DFT code, 10 runs (384 atoms): 146 to 328 s each on 16 vCPUs (AMD EPYC, Intel Xeon).", "melt, quench and vibrations of the glass with PET-MAD, on its energy's gradient, 6 runs (120 atoms): 2,429 to 3,862 s each on 4 vCPUs (AMD EPYC, Intel Xeon).", "r²SCAN relaxation of the glass in our DFT code, 6 runs (120 atoms): 106 to 213 s each on 16 vCPUs (AMD EPYC, Intel Xeon).", "levels of the glass in our DFT code, once with HSE06 and twice with dielectric-dependent PBE0, 6 runs (120 atoms): 212 to 446 s each on 16 vCPUs (AMD EPYC)."]}